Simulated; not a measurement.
{"formula": "K2TlTiBr6", "space_group": "P-1", "property": "electric field gradients and quadrupole couplings", "method": {"name": "r²SCAN+U+rVV10 (U = 1.4 eV on Ti)", "program": "dft", "known_error": "In our tests on 74 crystals, none a known magnet or with a U, 83 quadrupole couplings lay typically 10% from the measured ones, but small ones can be far off, and in four salts with nearly degenerate d orbitals Fe's Mössbauer splittings were mostly 1.6 to 3 times too large."}, "notes": ["The gradients are for atoms at rest. Vzz is the tensor's principal value of largest size. A coupling is the size of eQVzz/h, for the isotope's tabulated quadrupole moment Q (Stone, IAEA, INDC(NDS)-0833, 2021). A site's number counts its element's sites in the structure's order.", "Spin–orbit coupling is left out, which can move the gradients at and beside Tl. In our tests it moved some heavy elements' by next to nothing, and Bi's in Bi₂Se₃ by over half.", "We haven't compared a gradient at Tl with measurement, so the known error doesn't cover it.", "The gradients are those of the magnetic state, whose order, uneven filling of the orbitals or slight distortion can give a site a gradient or an asymmetry that the structure's symmetry forbids. Where it makes a site's atoms differ, the largest is given. An NQR line leaves out the hyperfine field of that order, which would split it.", "The remaining notes are on the crystal's structure and ground state.", "In our tests on five chlorides and bromides, the gap in r²SCAN with a U was up to 1.5 eV too narrow.", "r²SCAN+U+rVV10 can choose the wrong magnetic order, or give one to a crystal that really has none.", "A U can give moments to a compound with one d electron that really has none, as it does the metal SrVO₃, and VO₂, whose ions really pair.", "With a U, an order of the d orbitals can distort a crystal far more than it really does."], "caution": "The crystal's structure or ground state is in some doubt; see the notes after the results.", "values": {"sites": {"K": {"Vzz_1e21_V_per_m2": 0.95, "asymmetry": 0.22, "isotope": "39K", "quadrupole_coupling_size_MHz": 1.38, "highest_NQR_line_MHz": 0.695}, "Tl": {"Vzz_1e21_V_per_m2": 5.79, "asymmetry": 0.16}, "Ti": {"Vzz_1e21_V_per_m2": 8.29, "asymmetry": 0.28, "isotope": "49Ti", "quadrupole_coupling_size_MHz": 49.5, "highest_NQR_line_MHz": 10.5}, "Br1": {"Vzz_1e21_V_per_m2": 17.0, "asymmetry": 0.09, "Vzz_axis": "towards a neighbouring Ti", "isotope": "79Br", "quadrupole_coupling_size_MHz": 127, "highest_NQR_line_MHz": 63.5}, "Br2": {"Vzz_1e21_V_per_m2": 17.0, "asymmetry": 0.18, "Vzz_axis": "towards a neighbouring Ti", "isotope": "79Br", "quadrupole_coupling_size_MHz": 127, "highest_NQR_line_MHz": 63.8}, "Br3": {"Vzz_1e21_V_per_m2": 17.6, "asymmetry": 0.1, "Vzz_axis": "towards a neighbouring Ti", "isotope": "79Br", "quadrupole_coupling_size_MHz": 131, "highest_NQR_line_MHz": 65.8}}}, "structure": {"cell": {"a": 7.445, "b": 7.66, "c": 7.671, "alpha": 64.61, "beta": 64.69, "gamma": 64.33}, "sites": [["K", "2i", 0.2675, 0.2749, 0.2605], ["Tl", "1a", 0, 0, 0], ["Ti", "1h", 0.5, 0.5, 0.5], ["Br", "2i", 0.1726, 0.6928, 0.376], ["Br", "2i", 0.2899, 0.6234, 0.8228], ["Br", "2i", 0.3839, 0.1752, 0.6933]], "relaxed_in": "r²SCAN+U+rVV10 (U = 1.4 eV on Ti)", "starting_structure": "a calculated one from the Alexandria database"}, "ground_state": {"method": "r²SCAN+U+rVV10", "program": "dft", "energy_above_hull_meV_per_atom": 29, "magnetic_order": "ferromagnetic", "kind_of_order_is_decided_in_this_method": false}, "notes_on_the_results": {"notes": ["By Löwdin's projections, Br1's p orbital along the axis of Vzz holds 1.72 electrons, and the two across it 1.90 each on average; Br2's p orbital along the axis of Vzz holds 1.73 electrons, and the two across it 1.91 each on average; Br3's p orbital along the axis of Vzz holds 1.72 electrons, and the two across it 1.91 each on average. These counts move charge from anions to cations, so they compare only between sites with like neighbours, and to about 0.03 electron. In our tests an imbalance of under 0.2 electron followed the gradient poorly.", "The remaining notes are on the crystal's structure and ground state.", "The crystal's relaxation moved far from the starting structure.", "The crystal's relaxation began in space group R3 with 10 atoms in the primitive cell, and didn't keep that symmetry.", "The magnetic order is undecided, since the lowest states are too close to rank with confidence. The spins lie 7.4 Å or more apart and hardly couple, so they would be paramagnetic at all but the lowest temperatures.", "The gap depends on the order: in r²SCAN+U+rVV10 and on the same k-points, another state, with opposed spins and no net moment, has a gap that is 0.16 eV wider.", "The electrons with a U may settle in several states, and this is the lowest that a search found in this cell."]}, "run_times": {"this_property": ["r²SCAN+U+rVV10 single point with electric field gradients (10 atoms, 144 k-points, spin-polarised): 36 s on 16 vCPUs (Intel Xeon).", "r²SCAN+U+rVV10 single point (10 atoms, 144 k-points, spin-polarised): 43 s on 16 vCPUs (Intel Xeon).", "Together these used 21 vCPU-minutes."]}}